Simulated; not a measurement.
{"formula": "ZnS", "space_group": "P3m1", "property": "dielectric response", "method": {"name": "r²SCAN perturbation theory, at 0 K", "program": "dft", "known_error": "In our tests against measurements, in r²SCAN, electronic permittivities of main-group and closed-shell compounds were typically 4% too high (65 crystals), and static ones under 20 were 4% off (85, mostly measured at room temperature)."}, "notes": ["The indices and the reflectance, at normal incidence, hold well below the gap and above the vibrations, and the polarisability is by Clausius and Mossotti's relation. A single permittivity is a mean over directions, and the single index and the reflectance follow from the mean electronic permittivity. The principal indices are listed lowest first, and the birefringence is their spread.", "Tensors have x along a and y in the plane of a and b, and a Born tensor is that of the atom at its site's listed position, with a row for each direction of the field. An element's sites are numbered in the structure's order.", "The listed frequencies are harmonic, at Γ and transverse, with each degenerate set given once. Stability away from Γ wasn't calculated.", "The static permittivity is for a cell that keeps its shape, so it leaves out any part from a piezoelectric strain.", "The remaining notes are on the crystal's structure and ground state.", "The gap in r²SCAN is typically 20 to 30% too narrow, by our tests."], "caution": "Some of these results are doubtful; see the notes after them.", "values": {"static_permittivity": 8.5, "electronic_permittivity": 5.42, "ionic_permittivity": 3.08, "refractive_index": 2.33, "principal_refractive_indices": [2.327, 2.327, 2.332], "birefringence": 0.004, "reflectance_below_the_gap": 0.159, "electronic_polarisability_Å3_per_formula_unit": 5.57, "static_permittivity_tensor": [[8.47, 0, 0], [0, 8.47, 0], [0, 0, 8.57]], "electronic_permittivity_tensor": [[5.42, 0, 0], [0, 5.42, 0], [0, 0, 5.44]], "born_charges_e": [{"site": "Zn1", "mean": 1.98, "tensor": [[1.95, 0, 0], [0, 1.95, 0], [0, 0, 2.02]]}, {"site": "Zn2", "mean": 1.99}, {"site": "Zn3", "mean": 1.98, "tensor": [[1.95, 0, 0], [0, 1.95, 0], [0, 0, 2.02]]}, {"site": "Zn4", "mean": 1.99}, {"site": "Zn5", "mean": 1.99}, {"site": "Zn6", "mean": 1.99}, {"site": "Zn7", "mean": 1.98, "tensor": [[1.97, 0, 0], [0, 1.97, 0], [0, 0, 1.99]]}, {"site": "Zn8", "mean": 1.99}, {"site": "Zn9", "mean": 1.98, "tensor": [[1.95, 0, 0], [0, 1.95, 0], [0, 0, 2.02]]}, {"site": "Zn10", "mean": 1.99}, {"site": "Zn11", "mean": 1.99}, {"site": "Zn12", "mean": 1.98, "tensor": [[1.97, 0, 0], [0, 1.97, 0], [0, 0, 1.99]]}, {"site": "Zn13", "mean": 1.99}, {"site": "Zn14", "mean": 1.98, "tensor": [[1.97, 0, 0], [0, 1.97, 0], [0, 0, 1.99]]}, {"site": "Zn15", "mean": 1.98, "tensor": [[1.97, 0, 0], [0, 1.97, 0], [0, 0, 1.99]]}, {"site": "Zn16", "mean": 1.99}, {"site": "Zn17", "mean": 1.98, "tensor": [[1.95, 0, 0], [0, 1.95, 0], [0, 0, 2.02]]}, {"site": "Zn18", "mean": 1.99}, {"site": "S1", "mean": -1.98, "tensor": [[-1.97, 0, 0], [0, -1.97, 0], [0, 0, -2.01]]}, {"site": "S2", "mean": -1.98}, {"site": "S3", "mean": -1.98, "tensor": [[-1.97, 0, 0], [0, -1.97, 0], [0, 0, -2.01]]}, {"site": "S4", "mean": -1.99}, {"site": "S5", "mean": -1.99}, {"site": "S6", "mean": -1.98}, {"site": "S7", "mean": -1.98, "tensor": [[-1.97, 0, 0], [0, -1.97, 0], [0, 0, -2.01]]}, {"site": "S8", "mean": -1.99}, {"site": "S9", "mean": -1.98}, {"site": "S10", "mean": -1.98, "tensor": [[-1.97, 0, 0], [0, -1.97, 0], [0, 0, -2.01]]}, {"site": "S11", "mean": -1.99}, {"site": "S12", "mean": -1.98, "tensor": [[-1.97, 0, 0], [0, -1.97, 0], [0, 0, -2.01]]}, {"site": "S13", "mean": -1.99}, {"site": "S14", "mean": -1.98, "tensor": [[-1.97, 0, 0], [0, -1.97, 0], [0, 0, -2.01]]}, {"site": "S15", "mean": -1.98, "tensor": [[-1.97, 0, 0], [0, -1.97, 0], [0, 0, -2.01]]}, {"site": "S16", "mean": -1.99}, {"site": "S17", "mean": -1.98}, {"site": "S18", "mean": -1.98, "tensor": [[-1.97, 0, 0], [0, -1.97, 0], [0, 0, -2.01]]}], "infrared_active_frequencies_cm-1": [16, 16, 31, 31, 35, 35, 44, 54, 54, 61, 61, 66, 66, 69, 69, 70, 70, 71, 72, 72, 129, 129, 153, 153, 172, 172, 186, 186, 194, 194, 196, 273, 274, 274, 274, 275, 275, 276, 277, 279, 279, 281, 281, 284, 284, 286, 286, 287, 288, 288, 338, 338, 338, 338, 338, 338, 339, 339, 339, 340, 340, 341, 341, 342, 342, 342], "permittivity_that_each_adds": [0.0, 0.0, 0.0, 0.0, 0.0, 0.0, 0.0, 0.0, 0.0, 0.0, 0.0, 0.0, 0.0, 0.0, 0.0, 0.0, 0.0, 0.0, 0.0, 0.0, 0.0, 0.0, 0.0, 0.0, 0.0, 0.0, 0.0, 0.0, 0.0, 0.0, 0.0, 1.04, 1.94, 0.06, 0.0, 0.02, 0.01, 0.0, 0.0, 0.0, 0.0, 0.0, 0.0, 0.0, 0.0, 0.0, 0.0, 0.0, 0.0, 0.0, 0.0, 0.0, 0.0, 0.0, 0.0, 0.0, 0.0, 0.0, 0.0, 0.0, 0.0, 0.0, 0.0, 0.0, 0.0, 0.0], "other_optical_frequencies_cm-1": [43, 101, 101, 342], "highest_polar_longitudinal_frequency_cm-1": 343}, "measured": ["Measured on ZnS (phase not stated): electronic permittivity 5.13 (single crystal, square of refractive index extrapolated to long wavelength, prism refraction).", "Measured on ZnS (cubic, F-43m): electronic permittivity 5.13.", "Measured on ZnS (phase not stated): electronic permittivity 5.1 (from n squared).", "Measured on ZnS (F-43m): highest zone-centre phonon 278 cm⁻¹ (at 16 K, by Raman scattering).", "Measured on ZnS (F-43m): highest zone-centre phonon 276.9 cm⁻¹ (inelastic neutron scattering at room temperature).", "Measured on ZnS (phase not stated): refractive index 2.26 (at 3000 nm).", "Measured on ZnS (phase not stated): refractive index 2.4 (approximate).", "Measured on ZnS (cubic): refractive index 2.368 (wavelength not clearly stated).", "Measured on ZnS (wurtzite, P63mc): size of the birefringence 0.004 (single crystal, at 1400 nm).", "Measured on ZnS (wurtzite, P63mc): size of the birefringence 0.02.", "Measured on ZnS (ZnS type): static permittivity 8.3.", "Measured on ZnS (β, F-43m): static permittivity 8.3.", "Measured on ZnS (sphalerite, F-43m): static permittivity 8.3 (mineral).", "Measured on ZnS (cubic, F-43m): zone-centre LO phonon 352 cm⁻¹ (300 K).", "Measured on ZnS (zincblende, F-43m): zone-centre LO phonon 351 cm⁻¹ (Raman)."], "structure": {"cell": {"a": 3.81, "c": 56.043}, "sites": [["Zn", "1a", 0, 0, 0], ["Zn", "1a", 0, 0, 0.1112], ["Zn", "1a", 0, 0, 0.2778], ["Zn", "1a", 0, 0, 0.389], ["Zn", "1a", 0, 0, 0.6112], ["Zn", "1a", 0, 0, 0.7778], ["Zn", "1b", "1/3", "2/3", 0.0556], ["Zn", "1b", "1/3", "2/3", 0.2222], ["Zn", "1b", "1/3", "2/3", 0.4445], ["Zn", "1b", "1/3", "2/3", 0.5557], ["Zn", "1b", "1/3", "2/3", 0.7222], ["Zn", "1b", "1/3", "2/3", 0.8889], ["Zn", "1c", "2/3", "1/3", 0.1667], ["Zn", "1c", "2/3", "1/3", 0.3334], ["Zn", "1c", "2/3", "1/3", 0.5001], ["Zn", "1c", "2/3", "1/3", 0.6667], ["Zn", "1c", "2/3", "1/3", 0.8333], ["Zn", "1c", "2/3", "1/3", 0.9445], ["S", "1a", 0, 0, 0.0696], ["S", "1a", 0, 0, 0.2361], ["S", "1a", 0, 0, 0.3473], ["S", "1a", 0, 0, 0.5696], ["S", "1a", 0, 0, 0.7361], ["S", "1a", 0, 0, 0.9584], ["S", "1b", "1/3", "2/3", 0.0139], ["S", "1b", "1/3", "2/3", 0.1806], ["S", "1b", "1/3", "2/3", 0.4028], ["S", "1b", "1/3", "2/3", 0.5141], ["S", "1b", "1/3", "2/3", 0.6806], ["S", "1b", "1/3", "2/3", 0.8472], ["S", "1c", "2/3", "1/3", 0.1251], ["S", "1c", "2/3", "1/3", 0.2917], ["S", "1c", "2/3", "1/3", 0.4584], ["S", "1c", "2/3", "1/3", 0.6251], ["S", "1c", "2/3", "1/3", 0.7917], ["S", "1c", "2/3", "1/3", 0.9029]], "relaxed_in": "r²SCAN", "starting_structure": "a calculated one from the Materials Project"}, "ground_state": {"method": "r²SCAN", "program": "dft", "energy_above_hull_meV_per_atom": 0, "magnetic_order": "none"}, "notes_on_the_results": {"notes": ["The k-mesh may be coarse for the vibrations. It wasn't refined further, since a small error in their forces would change the static permittivity by under 4%.", "Of the 3.08 that the ions add to the mean permittivity, 1.94 comes from the vibration at 274 cm⁻¹ (kinetic energy 67% S and 33% Zn) and 1.04 from that at 273 cm⁻¹ (67% S and 33% Zn). The polar vibrations' mean frequency, weighted by what each adds and taken over inverse squares, is 273 cm⁻¹.", "The lowest optical vibration's kinetic energy is 67% Zn and 33% S, and the highest one's 68% S and 32% Zn.", "The lowest frequency is too near zero to tell whether the crystal would distort, since for such a vibration a real one under 20 cm⁻¹ can't be told from an imaginary one."]}, "run_times": {"this_property": ["r²SCAN DFPT Γ-point phonons, permittivity and Born charges with their ground state (36 atoms, 49 k-points, further k-points of its own for the field's response): 13 min on 16 vCPUs (Intel Xeon)."]}}